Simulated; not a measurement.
{"subject": "Diffusion of one Mo adatom on one layer of pseudomorphic Pd on Cu(111)", "series": ["Adatoms on one layer of pseudomorphic Pd on Cu(111), in which the adatom changes", "Mo adatoms on Cu(111), with a pseudomorphic cap beneath them, in which the cap changes"], "substrate": "The cell has Cu₄₈Pd₁₆ and one adatom, in 10.07 × 10.07 Å at 60°, and is 21.7 Å high. It was cut from the fcc crystal (a = 3.561 Å in r²SCAN+rVV10), with close-packed rows along x, and its lowest 32 atoms are held. The added element's arrangement is a chosen model, begun on the sites that continue the metal's own stacking, and wasn't compared with others, such as mixed, clustered or misfitted ones. The clean slab was relaxed in each semilocal method, also from one random shake, which found nothing lower by over 0.02 eV. No other reconstruction was tried, whatever the real face does.", "method": {"r²SCAN+rVV10": "Plane-wave PAW in the DFT code, with a cutoff of 450 eV (the middle of a smooth one), 3 × 3 k-points centred on Γ, Gaussian smearing of 0.15 eV extrapolated to zero, and a dipole correction. Spin is collinear, with a free moment. Each site and saddle is converged to 0.03 eV/Å on DFT's own forces, and each saddle's DFT curvature along its path is negative or nearly zero, unless a doubt says otherwise. Forces had an SCF tolerance of 1e-6 eV an atom, which is looser than the default. Each energy had the default, and the program's search for lower electronic states.", "PBEsol": "Converged in the same way at its own lattice constant (+0.1%), with a cutoff of 420 eV. r²SCAN+rVV10's points didn't give its barriers, so it had a search of its own, from those paths.", "RPBE": "Converged in the same way at its own lattice constant (+3.2%), with a cutoff of 420 eV. r²SCAN+rVV10's points didn't give its barriers, so it had a search of its own, from those paths.", "search": "The learned potential PET-MAD-S v1.6.0 and then PET-OMat-S v1.0.0, corrected to this case's 265 r²SCAN+rVV10 points, proposed the structures. From 6 unlike places it found 5 sites and traced 14 paths between sites, and 4 exchanges with one surface atom, of which DFT followed the lowest if it came within about 0.6 eV of the hops. Every energy here is DFT's, but which sites a saddle joins, and the stability of each point in other directions, rest on that corrected potential.", "left_out": "The energies have no zero-point or thermal part, and no spin–orbit coupling. The cell is neutral, and the surface has no defects but those named."}, "known_errors": ["No measurement on a strained, capped, alloyed or partly covered metal was compared. Against 87 measured barriers on flat faces, mostly of metals, r²SCAN+rVV10's median error is 26% (0.08 eV), more often too high than too low, which misses our mark of 20%. Between cases that share an adatom or a substrate and differ by over 0.1 eV, it has the right order in 169 of 186 pairs, with a mean error of 47% of the mean difference. The measurements have errors too, and those of different laboratories sometimes differ severalfold. On the 67 that all three have, the median errors are 25% in r²SCAN+rVV10, 26% in PBEsol and 19% in RPBE.", "Against 26 measured adsorption energies of metal atoms, nearly all on metals, r²SCAN+rVV10's median error is 26% (0.53 eV; always guessing the measured median gives 15%), and it binds too strongly in 21. That misses our mark of 10%.", "A harder search from other starts, begun on another potential, was made for 24 random cases of this sort. It changed none of 31 barriers by over 0.03 eV, and 2 more had a value in only one of the searches. Rearranged structures are only met by chance, and it met one over 0.1 eV below the usual search's lowest in 1 of those cases. In one its lowest site was 1.6 eV (20%) higher.", "In 15 random cases on flat metals, two more layers with a finer k-mesh and more vacuum changed barriers by a mean of 0.01 eV (2% of their mean size) and at most 0.03 eV, and adsorption energies by a mean of 0.04 eV (1% or less of their mean size) and at most 0.14 eV. In 1 case the larger cell gave no barrier. In one more the two cells' lowest sites were unlike structures, 2.8 eV apart.", "In 11 random cases on flat metals, a wider cell changed barriers by a mean of 0.01 eV (3% of their mean size) and at most 0.07 eV, and adsorption energies by a mean of 0.04 eV (1% of their mean size) and at most 0.11 eV. In one more the two cells' lowest sites were unlike structures, 1.1 eV apart."], "meanings": "An adsorption energy is from the clean slab and the free atom, and is negative where the atom binds. A barrier for hopping is the highest saddle on the lowest route that was found from the adatom's lowest site to a copy of it, less that site's energy. A structure counts as rearranged, and not as a site, if an atom of the slab has left its place, or if the adatom lies over 2 Å below where it would touch the slab from above (by covalent radii). In an exchange the adatom takes a surface atom's place, and that atom becomes the adatom. Its barrier also counts from the lowest site.", "doubts": ["Some of these results are doubtful; see the notes after them."], "energies_eV": {"barrier for hopping, in the easiest direction": {"r²SCAN+rVV10": 0.233, "PBEsol": 0.175, "RPBE": 0.216}, "barrier for exchange with a surface atom": {"PBEsol": 0.522}, "adsorption energy": {"r²SCAN+rVV10": -3.192, "PBEsol": -3.719, "RPBE": -2.448}, "energy after an exchange, from the adatom's lowest site": {"r²SCAN+rVV10": -1.393}, "adsorption energy in the rearranged structure": {"r²SCAN+rVV10": -4.712}}, "not_found": ["The barrier for exchange with a surface atom isn't given in r²SCAN+rVV10, as it probably has a higher saddle on that path.", "The barrier for exchange with a surface atom isn't given in RPBE, as it probably has a higher saddle on that path."], "agreement_between_methods": ["The barrier for hopping spans 0.058 eV among these 3 methods, or 28% of their mean size.", "The adsorption energy spans 1.271 eV among these 3 methods, or 41% of their mean size.", "They agree on the sign of each energy that more than one of them gives."], "routes_in_r²SCAN+rVV10": {"barrier for hopping, in the easiest direction": "Routes of this height span the whole plane. On the corrected potential one of them has 3 moves, of 1.3, 1.3 and 0.0 Å, and advances by (-2.5, 0.0) Å. A move of under 0.3 Å is the surface's own rearrangement, such as a dimer's flip. At its highest saddle it is mostly the surface's atoms that move."}, "sites_and_saddles_in_r²SCAN+rVV10": {"lowest site": {"nearest_neighbours_A": "1 Pd at 2.45, 3 Pd at 2.57", "height_over_the_clean_slab's_outermost_atom_A": 2.05, "most_displaced_atom_of_the_slab": "Pd, by 1.11 Å, with its neighbours 1 Mo at 2.57, 2 Pd at 2.65, 2 Pd at 2.77, 1 Pd at 2.80, 1 Pd at 2.82 Å", "adatom's_Bader_charge_e": 0.82, "adatom's_Hirshfeld_moment_muB": 2.51, "cell's_moment_muB": 2.79, "change_in_the_work_function_eV": -0.59, "atoms_around_the_adatom_A": "Mo 0.00 0.00 0.00; Pd 0.00 0.00 -2.45; Pd -1.20 2.06 -0.95; Pd 2.39 0.00 -0.95; Pd -1.19 -2.07 -0.95; Pd 1.23 2.14 -2.00; Pd 1.24 -2.14 -2.00; Pd -2.47 -0.01 -2.00"}, "saddle of the hop": {"energy_over_the_lowest_site_eV": 0.233, "nearest_neighbours_A": "1 Pd at 2.43, 1 Pd at 2.56, 1 Pd at 2.57, 1 Pd at 2.72, 1 Pd at 2.77", "height_over_the_clean_slab's_outermost_atom_A": 2.11, "most_displaced_atom_of_the_slab": "Pd, by 1.19 Å, with its neighbours 1 Mo at 2.57, 1 Pd at 2.60, 1 Pd at 2.61, 1 Pd at 2.64, 1 Pd at 2.66, 1 Pd at 2.68, 1 Pd at 2.72 Å", "adatom's_Bader_charge_e": 0.78, "adatom's_Hirshfeld_moment_muB": 2.51, "cell's_moment_muB": 2.24, "change_in_the_work_function_eV": -0.52, "adatom's_rough_share_of_the_motion_along_the_path": 0.01, "atoms_around_the_adatom_A": "Mo 0.00 0.00 0.00; Pd -0.12 0.07 -2.42; Pd 1.28 2.00 -0.95; Pd -1.33 1.99 -0.93; Pd -2.50 -0.34 -1.01; Pd 2.41 -0.27 -1.34; Pd 1.19 -2.34 -2.15; Pd -1.30 -2.31 -2.16"}, "saddle of the exchange, whose barrier isn't given": {"energy_over_the_lowest_site_eV": 0.242, "nearest_neighbours_A": "1 Pd at 2.47, 1 Pd at 2.59, 1 Pd at 2.60", "height_over_the_clean_slab's_outermost_atom_A": 2.09, "most_displaced_atom_of_the_slab": "Pd, by 1.06 Å, with its neighbours 1 Mo at 2.60, 1 Pd at 2.63, 1 Pd at 2.64, 1 Pd at 2.71, 1 Pd at 2.73, 1 Pd at 2.74, 1 Pd at 2.81 Å", "adatom's_Bader_charge_e": 0.72, "adatom's_Hirshfeld_moment_muB": 3.24, "cell's_moment_muB": 3.18, "change_in_the_work_function_eV": -0.67, "adatom's_rough_share_of_the_motion_along_the_path": 0.56, "atoms_around_the_adatom_A": "Mo 0.00 0.00 0.00; Pd -0.07 0.07 -2.47; Pd 2.37 0.14 -1.04; Pd -1.32 -1.99 -1.03; Pd 1.16 -2.02 -1.96; Pd -1.33 2.27 -1.87; Pd 1.18 2.26 -2.03; Pd -2.58 0.08 -2.05"}, "end of the exchange": {"energy_over_the_lowest_site_eV": -1.393, "nearest_neighbours_A": "1 Pd at 2.35, 1 Pd at 2.36, 1 Pd at 2.49, 1 Pd at 2.51, 2 Pd at 2.59, 1 Cu at 2.59, 1 Pd at 2.60, 2 Cu at 2.62", "height_over_the_clean_slab's_outermost_atom_A": -0.06, "most_displaced_atom_of_the_slab": "Pd, by 2.28 Å, with its neighbours 1 Mo at 2.36 Å", "place": "in the place of the atom that it pushed out", "adatom's_Bader_charge_e": 1.09, "adatom's_Hirshfeld_moment_muB": 0.0, "change_in_the_work_function_eV": -0.4, "atoms_around_the_adatom_A": "Mo 0.00 0.00 0.00; Pd 1.17 -2.04 -0.05; Pd -0.40 0.66 2.23; Pd 1.20 2.18 0.10; Pd -2.51 0.01 0.05; Pd -1.31 2.23 0.08; Cu 1.20 -0.65 -2.20; Pd 2.31 0.05 1.18; Pd -1.22 -1.98 1.16; Cu -1.33 -0.68 -2.15; Cu -0.07 1.51 -2.14; Cu 2.44 1.50 -2.09; Cu -0.10 -2.84 -2.14; Cu -2.60 1.52 -2.13"}, "other site 1": {"energy_over_the_lowest_site_eV": 0.135, "nearest_neighbours_A": "2 Pd at 2.53, 2 Pd at 2.64", "height_over_the_clean_slab's_outermost_atom_A": 2.28, "most_displaced_atom_of_the_slab": "Pd, by 0.98 Å, with its neighbours 1 Mo at 2.53, 4 Pd at 2.67, 2 Pd at 2.70 Å", "adatom's_Bader_charge_e": 0.69, "adatom's_Hirshfeld_moment_muB": 3.32, "cell's_moment_muB": 3.06, "change_in_the_work_function_eV": -0.79, "atoms_around_the_adatom_A": "Mo 0.00 0.00 0.00; Pd -1.87 -1.08 -1.31; Pd 1.88 1.09 -1.29; Pd 0.62 -1.06 -2.34; Pd -0.61 1.07 -2.34; Pd -0.65 -3.23 -2.28; Pd -3.12 1.06 -2.28; Pd 3.13 -1.05 -2.27; Pd 0.66 3.24 -2.27"}, "other site 2": {"energy_over_the_lowest_site_eV": 0.218, "nearest_neighbours_A": "1 Pd at 2.43, 2 Pd at 2.55, 2 Pd at 2.70", "height_over_the_clean_slab's_outermost_atom_A": 2.12, "most_displaced_atom_of_the_slab": "Pd, by 1.12 Å, with its neighbours 1 Mo at 2.55, 1 Pd at 2.59, 1 Pd at 2.60, 1 Pd at 2.63, 1 Pd at 2.64, 1 Pd at 2.66, 1 Pd at 2.74 Å", "adatom's_Bader_charge_e": 0.8, "adatom's_Hirshfeld_moment_muB": 2.33, "cell's_moment_muB": 2.05, "change_in_the_work_function_eV": -0.52, "atoms_around_the_adatom_A": "Mo 0.00 0.00 0.00; Pd 0.00 0.00 -2.43; Pd 1.30 1.94 -1.01; Pd -1.30 1.94 -1.01; Pd 2.46 -0.37 -1.06; Pd -2.46 -0.37 -1.06; Pd 1.25 -2.36 -2.17; Pd -1.25 -2.36 -2.17"}, "other site 3": {"energy_over_the_lowest_site_eV": 0.224, "nearest_neighbours_A": "1 Pd at 2.42, 2 Pd at 2.58, 2 Pd at 2.69", "height_over_the_clean_slab's_outermost_atom_A": 2.09, "most_displaced_atom_of_the_slab": "Pd, by 1.19 Å, with its neighbours 1 Mo at 2.58, 1 Pd at 2.59, 1 Pd at 2.62, 1 Pd at 2.65, 1 Pd at 2.66, 1 Pd at 2.68, 1 Pd at 2.74 Å", "adatom's_Bader_charge_e": 0.8, "adatom's_Hirshfeld_moment_muB": 2.38, "cell's_moment_muB": 2.19, "change_in_the_work_function_eV": -0.48, "atoms_around_the_adatom_A": "Mo 0.00 0.00 0.00; Pd 0.15 0.08 -2.42; Pd 1.11 2.15 -0.90; Pd 2.42 -0.12 -0.89; Pd -1.47 1.99 -1.04; Pd 0.99 -2.27 -1.04; Pd -2.58 -0.06 -2.10; Pd -1.34 -2.21 -2.10"}, "rearranged structure": {"energy_over_the_lowest_site_eV": -1.52, "nearest_neighbours_A": "1 Pd at 2.38, 2 Pd at 2.43, 2 Pd at 2.49, 1 Pd at 2.56, 1 Pd at 2.57, 2 Cu at 2.76, 1 Cu at 2.78", "height_over_the_clean_slab's_outermost_atom_A": 0.18, "most_displaced_atom_of_the_slab": "Pd, by 2.72 Å, with its neighbours 1 Mo at 2.38 Å", "adatom's_Bader_charge_e": 1.11, "adatom's_Hirshfeld_moment_muB": 0.0, "change_in_the_work_function_eV": -0.39, "atoms_around_the_adatom_A": "Mo 0.00 0.00 0.00; Pd 0.01 1.24 2.03; Pd -1.27 -2.06 -0.23; Pd 1.27 -2.06 -0.23; Pd -1.27 2.12 -0.27; Pd 1.28 2.12 -0.27; Pd -2.39 0.04 0.93; Pd 2.39 0.04 0.92; Cu -1.26 -0.68 -2.36; Cu 1.27 -0.68 -2.36; Cu 0.00 1.43 -2.39; Cu 0.00 -2.88 -2.38; Cu -2.53 1.47 -2.38; Cu 2.53 1.47 -2.38"}}, "in_the_other_searches": {"PBEsol": {"lowest site": {"nearest_neighbours_A": "2 Pd at 2.44, 2 Pd at 2.46", "size_of_the_adatom's_moment_muB": 1.71}, "saddle of the easiest hop": {"nearest_neighbours_A": "1 Pd at 2.42, 1 Pd at 2.43, 1 Pd at 2.45, 1 Pd at 2.48", "size_of_the_adatom's_moment_muB": 1.35}}, "RPBE": {"lowest site": {"nearest_neighbours_A": "2 Pd at 2.53, 2 Pd at 2.56", "size_of_the_adatom's_moment_muB": 2.59}, "saddle of the easiest hop": {"nearest_neighbours_A": "2 Pd at 2.50, 1 Pd at 2.53, 1 Pd at 2.59", "size_of_the_adatom's_moment_muB": 2.24}}}, "clean_surface": {"work_function_eV": {"r²SCAN+rVV10": 5.15, "PBEsol": 5.27, "RPBE": 4.93}, "top_layer's_d_band_centre_from_the_Fermi_level_eV": {"r²SCAN+rVV10": {"Pd": -2.6}}}, "free_atom": {"moment_muB": {"r²SCAN+rVV10": 6.0, "PBEsol": 6.0, "RPBE": 6.0}}, "notes_on_the_results": {"doubts": ["The search in r²SCAN+rVV10 ended with a site or path that DFT hadn't converged and that might change a barrier.", "r²SCAN+rVV10 converged on a lower minimum than the one given, which the search's last paths don't include, so it may have missed a lower site.", "PBEsol converged on a lower minimum than the one given, which the search's last paths don't include, so it may have missed a lower site.", "The search met a structure in which the atom has gone beneath the surface, or displaced or reacted with its atoms, and which is 1.52 eV lower in r²SCAN+rVV10, 1.84 eV lower in PBEsol and 1.92 eV lower in RPBE. So any barriers are those of a metastable adatom, and the barrier to that structure, which wasn't calculated, may be lower.", "In r²SCAN+rVV10, PBEsol and RPBE a path between sites that is lower than the hop leads down into a rearranged structure, on the corrected potential. It wasn't counted as a hop, so the atom may well sink or react before it hops, and no rates are given.", "At the lowest site one of the slab's atoms has moved by 1.1 Å, so the adatom is partly embedded or the surface has buckled under it."]}, "run_times": ["r²SCAN+rVV10 relaxation of a bulk metal in the DFT code (1 atoms): 8 s on 8 vCPUs (AMD EPYC).", "r²SCAN+rVV10 relaxation of a clean slab (64 atoms): 299 s on 16 vCPUs (AMD EPYC).", "search for sites and paths on the learned potential PET-MAD-S v1.6.0 (65 atoms): 88 s on 8 vCPUs (Intel Xeon).", "r²SCAN+rVV10 single points that steer the search in the DFT code, 17 runs (65 atoms): 84 to 298 s each on 16 vCPUs (AMD EPYC, AMD EPYC 9755, Intel Xeon).", "search for sites and paths on the learned potential PET-OMat-S v1.0.0, corrected to the DFT points so far, 61 runs (65 atoms): 268 to 1,682 s each on 8 vCPUs (AMD EPYC, Intel Xeon).", "r²SCAN+rVV10 points that settle a minimum, and its search for lower states, in the DFT code, 12 runs (65 atoms): 222 to 1,909 s each on 16 vCPUs (AMD EPYC, AMD EPYC 9755, Intel Xeon, Intel Xeon 6975P-C, Intel Xeon Platinum 8488C).", "r²SCAN+rVV10 points that settle a saddle, and its search for lower states, in the DFT code, 9 runs (65 atoms): 366 to 1,415 s each on 16 vCPUs (AMD EPYC, Intel Xeon, Intel Xeon 6975P-C).", "r²SCAN+rVV10 single point of a clean slab, with the search for lower states, in the DFT code (64 atoms): 298 s on 16 vCPUs (AMD EPYC).", "r²SCAN+rVV10 states of a free atom in the DFT code (1 atoms): 25 s on 8 vCPUs (AMD EPYC).", "PBEsol relaxation of a bulk metal in the DFT code (1 atoms): 7 s on 8 vCPUs (AMD EPYC).", "PBEsol relaxation of a clean slab, 2 runs (64 atoms): 16 to 170 s each on 16 vCPUs (AMD EPYC).", "PBEsol single point of a clean slab, with the search for lower states, in the DFT code (64 atoms): 227 s on 16 vCPUs (AMD EPYC).", "PBEsol states of a free atom in the DFT code (1 atoms): 10 s on 8 vCPUs (AMD EPYC).", "PBEsol points that settle a minimum, and its search for lower states, in the DFT code, 9 runs (65 atoms): 420 to 1,684 s each on 16 vCPUs (AMD EPYC, AMD EPYC 9755, Intel Xeon, Intel Xeon 6975P-C).", "PBEsol points that settle a saddle, and its search for lower states, in the DFT code, 12 runs (65 atoms): 261 to 895 s each on 16 vCPUs (AMD EPYC, AMD EPYC 9755, Intel Xeon, Intel Xeon 6975P-C).", "PBEsol single points that steer the search in the DFT code, 9 runs (65 atoms): 93 to 226 s each on 16 vCPUs (AMD EPYC, Intel Xeon, Intel Xeon 6975P-C, Intel Xeon Platinum 8488C).", "PBEsol points that settle a minimum, and its search for lower states, in the DFT code, 4 runs (65 atoms): 31 to 91 s each on one H100.", "PBEsol points that settle a saddle, and its search for lower states, in the DFT code, 12 runs (65 atoms): 36 to 80 s each on one H100.", "PBEsol single points that steer the search in the DFT code, 15 runs (65 atoms): 12 to 21 s each on one H100.", "search for sites and paths on the learned potential PET-OMat-S v1.0.0, corrected to the DFT points so far, 7 runs (65 atoms): 292 to 1,084 s each on 16 vCPUs (AMD EPYC, Intel Xeon).", "RPBE relaxation of a bulk metal in the DFT code (1 atoms): 6 s on 8 vCPUs (AMD EPYC).", "RPBE relaxation of a clean slab, 2 runs (64 atoms): 19 to 164 s each on 16 vCPUs (AMD EPYC).", "RPBE single point of a clean slab, with the search for lower states, in the DFT code (64 atoms): 226 s on 16 vCPUs (AMD EPYC).", "RPBE states of a free atom in the DFT code (1 atoms): 9 s on 8 vCPUs (AMD EPYC).", "RPBE points that settle a minimum, and its search for lower states, in the DFT code, 6 runs (65 atoms): 385 to 2,106 s each on 16 vCPUs (AMD EPYC, Intel Xeon, Intel Xeon 6975P-C).", "RPBE points that settle a saddle, and its search for lower states, in the DFT code, 7 runs (65 atoms): 309 to 1,151 s each on 16 vCPUs (AMD EPYC, AMD EPYC 9755, Intel Xeon).", "RPBE single points that steer the search in the DFT code, 9 runs (65 atoms): 56 to 262 s each on 16 vCPUs (AMD EPYC, Intel Xeon, Intel Xeon 6975P-C).", "RPBE points that settle a minimum, and its search for lower states, in the DFT code, 7 runs (65 atoms): 43 to 86 s each on one H100.", "RPBE points that settle a saddle, and its search for lower states, in the DFT code, 11 runs (65 atoms): 40 to 68 s each on one H100.", "r²SCAN+rVV10 single points that steer the search in the DFT code, 7 runs (65 atoms): 11 to 16 s each on one H100.", "r²SCAN+rVV10 points that settle a minimum, and its search for lower states, in the DFT code, 11 runs (65 atoms): 33 to 100 s each on one H100.", "r²SCAN+rVV10 points that settle a saddle, and its search for lower states, in the DFT code, 8 runs (65 atoms): 54 to 116 s each on one H100.", "RPBE single points that steer the search in the DFT code, 9 runs (65 atoms): 11 to 22 s each on one H100."]}